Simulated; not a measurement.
{"formula": "Bi2P4O13", "space_group": "C2/c", "property": "point defect", "of": {"defect": "F on O's site", "site": ["O", "8f", 0.112, 0.4926, 0.3935]}, "method": {"name": "HSE06 supercell at one k-point, with the atoms held where r²SCAN left them after a search in PBEsol, and corrected for its size", "program": "VASP 6.6.1, with our DFT code for the band gap and the permittivities, and pydefect 0.10.1 for the correction"}, "notes": ["A charge more negative than −1 would be unusual for this defect, and isn't counted. Its last electrons may be trapped on the host's atoms beside it.", "Only the nearest neighbours are listed, so longer bonds may be left out.", "In such a compound of Bi, HSE06's gap may be too wide as well as too narrow, and the levels' depths err with it.", "The remaining notes are on the crystal's structure and ground state.", "With spin–orbit coupling a gap in r²SCAN is usually too narrow, so it needn't be nearer the real one than the gap without."], "caution": "Some of these results are doubtful; see the notes after them.", "values": {"host_band_gap_eV": 6.33, "stable_charges": [1, -1], "further_charges_may_be_stable": true, "transition_levels": [{"charges": "+1/-1", "above_valence_band_eV": 4.23, "below_conduction_band_eV": 2.11}]}, "structure": {"cell": {"a": 12.035, "b": 6.906, "c": 13.291, "beta": 106.4}, "sites": [["Bi", "8f", 0.1963, -0.0003, 0.0597], ["P", "8f", 0.0105, 0.3569, 0.3632], ["P", "8f", 0.2303, 0.4942, 0.1592], ["O", "4e", 0, 0.267, 0.25], ["O", "8f", 0.0018, 0.1941, 0.4343], ["O", "8f", 0.0966, 0.4994, 0.1569], ["O", "8f", 0.112, 0.4926, 0.3935], ["O", "8f", 0.1999, 0.0061, 0.7272], ["O", "8f", 0.2476, 0.1802, 0.9025], ["O", "8f", 0.249, 0.3276, 0.5988]], "relaxed_in": "r²SCAN", "starting_structure": "a measured one from the Crystallography Open Database"}, "ground_state": {"method": "r²SCAN", "program": "our DFT code", "energy_above_hull_meV_per_atom": 0, "magnetic_order": "none"}, "notes_on_the_results": {"notes": ["Charges from +1 to −3 were calculated, in a supercell of 114 atoms whose images lie 12.0 Å apart. There, at one mean-value k-point, away from Γ, VASP relaxed 20 defect structures with PBEsol, and then, with r²SCAN, the best at each charge that the defect held. A relaxation stops, often at its first step in the second functional, once it is predicted to gain under 4 meV more in the first or 8 meV in the second, and that gain is counted. One that runs out of steps may have up to 50 meV left. The size correction (after Kumagai and Oba) uses a static permittivity of 10.0 to 17.5 by axis. Of three sites it is on the one that is lowest at a charge of +1, by 0.06 and 1.31 eV in PBEsol. Its other charges were started only there, and on another site its levels may differ. Of the seven sites that O has, only three were calculated.", "VASP then ran HSE06 on five of the defect's structures and on the perfect cell, with the atoms held. Those are the states that were stable in r²SCAN or might become so, and the hybrid hasn't tested any other charge. The valence-band top is the perfect cell's highest level, moved by r²SCAN's step from its k-point to the true top, and the gap of 6.3 eV is HSE06's by our DFT code. These values leave out spin–orbit coupling, which narrows the ground state's gap by 1.00 eV.", "The study in r²SCAN has these doubts. At a charge of −3, but for the move of the conduction-band bottom to HSE06's, electrons are bound hardly more deeply than in the perfect crystal, if at all, and may lie on the host. So that charge isn't counted. Whether a charge more negative than −1 is stable isn't known, since that turns on an energy that this method can't give. The hybrid ran only on its structures, so a level beside a charge of −3 isn't settled here either.", "As the Fermi level rises through the gap, the defect's charge seems to go from +1 to −1, then −3. (+1/−1) lies 4.23 eV above the valence-band top and 2.11 eV below the conduction-band bottom. It takes more than one electron at once (negative U), and there the charge 0 lies 0.31 eV higher. (−1/−3) isn't settled, and came out 5.33 eV above the valence-band top and 1.00 eV below the conduction-band bottom. It takes more than one electron at once, but there the charge −2 lies 0.09 eV higher, so near that a negative U isn't shown.", "Counting from the valence-band top, the study from r²SCAN's energies, in the same gap, has (+1/−1) at 4.12 eV; (−1/−3) at 5.36 eV. Not all of that study's levels are settled.", "At a charge of +1, it has 1 P at 1.56 Å, where O had 1 P at 1.50 Å and 1 Bi at 2.21 Å (of which 1 Bi is now 2.68 Å away). At a charge of −1, it has 2 Bi at 2.24 to 2.45 Å and 3 O at 2.46 to 2.63 Å, where O had 1 P at 1.50 Å and 1 Bi at 2.21 Å (of which 1 P is now 2.86 Å away), and lies 1.7 Å off the site, and one Bi atom has moved 0.7 Å towards the defect's site. At a charge of −3, it has 2 Bi at 2.27 to 2.37 Å and 3 O at 2.55 to 2.64 Å, where O had 1 P at 1.50 Å and 1 Bi at 2.21 Å (of which 1 P is now 3.06 Å away), and lies 1.8 Å off the site, and one Bi atom has moved 1.1 Å towards the defect's site.", "The remaining notes are on the crystal's structure and ground state.", "Without spin–orbit coupling, a wide gap in r²SCAN of an oxide of Bi is typically within about 10% of the measured edge of absorption."], "on_the_method": {"known_error": "Twenty donors' levels were 0.13 eV from measured ones on average, but the eight deeper than 0.1 eV were 0.3 off and the worst 1.2."}}, "run_times": {"this_property": ["Our DFT code, r²SCAN single point (38 atoms, 24 k-points): 23 s on 4 vCPUs (AMD EPYC).", "Our DFT code, r²SCAN single point (38 atoms, 72 k-points): 15 s on 16 vCPUs (AMD EPYC).", "Our DFT code, HSE06 single point with band energies (38 atoms, 15 k-points, bands at 5 k-points): 4.8 min on 16 vCPUs (AMD EPYC).", "Our DFT code, r²SCAN single point with band energies (38 atoms, 50 k-points, bands at 4 k-points): 34 s on 4 vCPUs (Intel Xeon 6975P-C).", "Our DFT code, r²SCAN DFPT Γ-point phonons, permittivity and Born charges with their ground state (38 atoms, 24 k-points, further k-points of its own for the field's response): 2.4 min on 16 vCPUs (AMD EPYC).", "pydefect, finite-size charge corrections, 25 runs: 2 to 3 s each on 4 vCPUs, summing to 61 s.", "Its runs, timed or not, include those on the perfect crystal, and the semilocal search for the defect's structures."]}}